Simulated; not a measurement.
{"formula": "K2Li2CdF6", "space_group": "C2/m", "property": "effective masses", "method": {"name": "r²SCAN without spin–orbit coupling or phonons, as the bare bands' conductivity masses, averaged over each edge's carriers at 300 K", "program": "The DFT code and BoltzTraP2 26.3.1", "known_error": "We have no test on bands as narrow as its holes', whose masses depend strongly on the functional, and whose real carriers often hop as small polarons, while in our tests the electrons' masses of 12 semiconductors were 8% off HSE06's."}, "notes": ["A carrier's mass is the harmonic mean over directions.", "The distance to the next band is the least at one k-point, among the states within 0.1 eV of the edge.", "Values are capped at 50 mₑ. A heavier mass is only rough, and the interpolation's noise can make it far too light.", "Coordinates of k are in the reciprocal axes of the conventional cell.", "The remaining notes are on the crystal's structure and ground state.", "The gap of a halide in r²SCAN is typically 25 to 35% too narrow, by our tests."], "structure": {"cell": {"a": 10.064, "b": 5.892, "c": 6.26, "beta": 116.64}, "sites": [["K", "4i", 0.2101, 0, 0.6674], ["Li", "4i", 0.4356, 0, 0.2488], ["Cd", "2a", 0, 0, 0], ["F", "4i", 0.2418, 0, 0.1156], ["F", "8j", 0.0443, 0.2536, 0.2906]], "relaxed_in": "r²SCAN", "starting_structure": "a calculated one from the Alexandria database"}, "values": {"electron_mass_mₑ": 0.65, "electron_masses_by_direction_mₑ": {"at 9° from c": 0.6, "along b": 0.66, "at 9° from the normal to the bc plane": 0.7}, "electron_density_of_states_mass_mₑ": 0.65, "effective_density_of_conduction_states_at_300_K_per_cm3": 1.3e+19, "conduction_bottom_at": "Γ", "distance_to_the_next_conduction_band_eV": 3.41, "hole_mass_mₑ": 4.3, "hole_masses_by_direction_mₑ": {"along b": 2.5, "along c": 3.3, "normal to the bc plane": "over 50"}, "hole_density_of_states_mass_mₑ": 8.6, "effective_density_of_valence_states_at_300_K_per_cm3": 6.4e+20, "valence_top_at": "zone-boundary point k = (1, 0, 0)", "distance_to_the_next_valence_band_eV": 0.06}, "ground_state": {"method": "r²SCAN", "program": "dft", "energy_above_hull_meV_per_atom": 69, "magnetic_order": "none"}, "notes_on_the_results": {"notes": ["The valence band comes within 0.02 eV of its top at Γ too.", "Holes, whose edge lies at the zone-boundary point k = (1, 0, 0): 2.51 mₑ along b, 3.33 along c and over 280 normal to the bc plane, with a harmonic mean of 4.27. Their band comes within 0.02 eV of that edge at Γ, where the gap counts as direct. Their density-of-states mass, with all bands and valleys, is 8.65 mₑ. At the edge's own wavevector, the next band lies 0.27 eV lower. Among the states within 0.1 eV of the edge, that vertical distance falls to about 0.06 eV."]}, "run_times": {"this_property": ["r²SCAN single point with band energies, 2 runs (11 atoms, 60 k-points): 14 s (bands at 1 k-point) and 19 s (bands at 88 k-points) on 4 vCPUs (Intel Xeon).", "r²SCAN single point with band energies, 4 runs (11 atoms, 60 k-points): from 8 s (bands at 169 k-points) to 14 s (bands at 320 k-points) on 16 vCPUs (Intel Xeon), summing to 43 s.", "BoltzTraP2, band interpolation and Boltzmann transport (11 atoms, 3 bands, 513 irreducible k-points): 4 s on 4 vCPUs (AMD EPYC).", "Together these used 14 vCPU-minutes."]}}